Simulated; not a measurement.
{"formula": "TlCr2SnO8", "space_group": "C2/m", "property": "orbital make-up of the electronic states", "method": {"name": "r²SCAN+U (U = 1 eV on Cr), with Löwdin's projections of the states", "program": "our DFT code", "known_error": "In our tests on eleven compounds of Cr to Ni, VASP's U, which acts on other orbitals than our DFT code's, gave the d states 1 to 9 points more of the valence edge, in one made the lowest empty state another band's, and moved the d states' centre up by up to 0.4 eV and the anion's p down by up to 0.6 in the five where those were compared, while another choice of orbitals often changes a share by 10 to 60% of itself."}, "notes": ["Our DFT code projects the states on free atoms' orbitals, made orthogonal by Löwdin's method, and our own script averages over energy, so counts and shares are approximate.", "A shell's centre is the mean energy of the middle 80% of its filled states, over all its element's atoms, and its marks are the means around their 10% and 90% points. Its count includes its share of the bonds, so a formally empty shell has one too.", "What a shell has below the lowest energy that is counted, as in the 2s bands of N, O and F, is left out, so its count can be short.", "Energies are from the Fermi level, and states are counted down to −12 eV, or −17 for Tl 6s and Sn 5s. A shell may have gaps between its marks, so its centre is a mean and needn't be a level. Weight in a distant band can pull a mark far out, and the centre too.", "The U lowers the filled states of the shell that it acts on and raises the empty ones, so these figures depend on its size.", "Densities of states are of both spins, and are converged to about 5%, except beside narrow peaks and in dips. Those at the Fermi level are averaged over about 0.1 eV, so beside a steep edge they take in its tail.", "The rest of the states lies in shells that aren't named, such as most elements' outer s, or in no orbital, as between the atoms. Most metals' empty p shells aren't projected on, so their neighbours' counts and shares take in part of that weight.", "These states are calculated without spin–orbit coupling, which would split Sn 5p and Tl 6p.", "The remaining notes are on the crystal's structure and ground state.", "r²SCAN+U can choose the wrong magnetic order, or give one to a crystal that really has none."], "caution": "The crystal's structure or ground state is in some doubt; see the notes after the results.", "values": {"filled_shells": {"Tl 6s": {"electrons_per_atom": 1.9, "centre_eV": -4.0, "lower_mark_eV": -6.5, "upper_mark_eV": -2.5}, "Tl 6p": {"electrons_per_atom": 0.4, "centre_eV": -4.86, "lower_mark_eV": -6.2, "upper_mark_eV": -2.9}, "Cr 3d": {"electrons_per_atom": 3.9, "centre_eV": -5.65, "lower_mark_eV": -7.0, "upper_mark_eV": -2.9}, "Sn 5s": {"electrons_per_atom": 0.6, "centre_eV": -8.83, "lower_mark_eV": -9.1, "upper_mark_eV": -4.6}, "Sn 5p": {"electrons_per_atom": 0.8, "centre_eV": -6.61, "lower_mark_eV": -7.2, "upper_mark_eV": -3.9}, "O 2p": {"electrons_per_atom": 4.7, "centre_eV": -4.52, "lower_mark_eV": -6.9, "upper_mark_eV": -2.9}}, "states_at_the_fermi_level_per_eV_per_atom": 0.23, "mean_states_per_eV_per_atom_in_ranges_from_the_fermi_level": {"−1.5 to 0 eV": 0.056, "−0.3 to 0 eV": 0.13, "0 to 0.3 eV": 0.26, "0 to 1.5 eV": 0.33}, "shares_at_the_fermi_level_percent": {"Cr 3d": 51, "O 2p": 41, "Tl 6p": 2, "Sn 5p": 1, "Sn 5s": 1, "the rest": 5}, "states_at_the_fermi_level_per_eV_per_atom_of_its_element": {"Tl 6s": 0.004, "Tl 6p": 0.056, "Cr 3d": 0.71, "Sn 5s": 0.015, "Sn 5p": 0.04, "O 2p": 0.14}}, "structure": {"cell": {"a": 8.661, "b": 5.626, "c": 7.966, "beta": 96.22}, "sites": [["Tl", "2a", 0, 0, 0], ["Cr", "4i", 0.3814, 0, 0.7073], ["Sn", "2c", 0, 0, 0.5], ["O", "4i", 0.236, 0, 0.5498], ["O", "4i", 0.3164, 0, 0.8873], ["O", "8j", 0.0112, 0.2513, 0.3136]], "relaxed_in": "r²SCAN+U (U = 1 eV on Cr)", "starting_structure": "a calculated one from the Alexandria database"}, "ground_state": {"method": "r²SCAN+U", "program": "our DFT code", "energy_above_hull_meV_per_atom": 91, "magnetic_order": "ferromagnetic", "kind_of_order_is_decided_in_this_method": false}, "notes_on_the_results": {"notes": ["Within 1.5 eV of the Fermi level the density of states, per eV and atom and averaged over about 0.1 eV, is highest (0.58) at +0.95 eV. It stays above half of that from +0.43 to +1.13 eV. Unaveraged, it is under 0.002, as in a gap or a very light band, from about −2.33 to −0.58 eV.", "The remaining notes are on the crystal's structure and ground state.", "The magnetic order is undecided, since the lowest states are too close to rank with confidence.", "The electrons with a U may settle in several states, and this is the lowest that a search found in this cell.", "The ground state's Fermi level lies about 0.5 eV above a gap of about 1.8 eV, with 1 electron between them for every 12 atoms.", "The crystal comes out as a metal with its U, which suits insulators: a U favours moments, and an order of charges or orbitals that would open a gap can be missed."]}, "run_times": {"this_property": ["Our DFT code, r²SCAN+U single point with density of states (12 atoms, 320 k-points, 1,764-point k-mesh for the density of states, spin-polarised): 86 s on 16 vCPUs (Intel Xeon)."]}}